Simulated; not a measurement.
{"formula": "Sc3GaTe6", "space_group": "Cmc2_1", "property": "point defect", "of": {"defect": "Si on Ga's site"}, "method": {"name": "HSE06 supercell at one k-point, with the atoms held where r²SCAN+rVV10 left them after a search in PBEsol, and corrected for its size", "program": "VASP 6.6.1, with our DFT code for the band gap and the permittivities, and pydefect 0.10.1 for the correction", "known_error": "Twenty donors' levels were 0.13 eV from measured ones on average, but the eight deeper than 0.1 eV were 0.3 off and the worst 1.2."}, "notes": ["Charges from +1 to −1 were calculated, in a supercell of 60 atoms whose images lie 11.5 Å apart. There, at one mean-value k-point, away from Γ, VASP relaxed ten defect structures with PBEsol, and then, with r²SCAN+rVV10, the best at each charge that the defect held. A relaxation stops, often at its first step in the second functional, once it is predicted to gain under 4 meV more in the first or 8 meV in the second, and that gain is counted. One that runs out of steps may have up to 50 meV left. The size correction (after Kumagai and Oba) uses a static permittivity of 18 to 20 by axis.", "Only the nearest neighbours are listed, so longer bonds may be left out.", "The remaining notes are on the crystal's structure and ground state.", "Without spin–orbit coupling, a narrow gap in r²SCAN+rVV10 of a compound of Sb, Te, Hg or Tl can be too wide as well as too narrow."], "structure": {"cell": {"a": 11.577, "b": 14.314, "c": 6.951}, "sites": [["Sc", "4a", 0, 0.0924, 0], ["Sc", "8b", 0.1815, 0.4036, 0.11], ["Ga", "4a", 0, 0.2938, 0.6392], ["Te", "4a", 0, 0.2793, 0.267], ["Te", "4a", 0, 0.462, 0.7975], ["Te", "8b", 0.1648, 0.039, 0.3017], ["Te", "8b", 0.1721, 0.225, 0.8374]], "relaxed_in": "r²SCAN+rVV10", "starting_structure": "a calculated one from the Alexandria database"}, "values": {"host_band_gap_eV": 1.05, "stable_charges": [1, -1], "transition_levels": [{"charges": "+1/-1", "above_valence_band_eV": 0.88, "below_conduction_band_eV": 0.17}]}, "ground_state": {"method": "r²SCAN+rVV10", "program": "our DFT code", "energy_above_hull_meV_per_atom": 108, "magnetic_order": "none"}, "notes_on_the_results": {"notes": ["VASP then ran HSE06 on two of the defect's structures and on the perfect cell, with the atoms held. Those are the states that were stable in r²SCAN or might become so, and the hybrid hasn't tested any other charge. The valence-band top is the perfect cell's highest level, moved by r²SCAN's step from its k-point to the true top, and the gap of 1.1 eV is HSE06's by our DFT code. These values leave out spin–orbit coupling, which narrows the ground state's gap by 0.07 eV.", "As the Fermi level rises through the gap, the defect's charge goes from +1 to −1. (+1/−1) lies 0.88 eV above the valence-band top and 0.17 eV below the conduction-band bottom. It takes more than one electron at once (negative U), and there the charge 0 lies 0.15 eV higher by a hydrogen-like estimate.", "Counting from the valence-band top, the study from r²SCAN+rVV10's energies, in the same gap, has (+1/−1) at 0.77 eV.", "At a charge of +1, it has 4 Te at 2.52 to 2.55 Å, where Ga had 4 Te at 2.60 to 2.65 Å. At a charge of −1, it has 3 Te at 2.59 to 2.64 Å and 1 Sc at 2.89 Å, where Ga had 4 Te at 2.60 to 2.65 Å, and lies 1.7 Å off the site."]}, "run_times": {"this_property": ["Our DFT code, r²SCAN single point, 2 runs (20 atoms): 39 s (16 k-points) and 1.7 min (64 k-points) on 4 vCPUs (Intel Xeon).", "Our DFT code, r²SCAN single point with band energies, 2 runs (20 atoms, 48 k-points): 62 s (bands at 20 k-points) and 2.0 min (bands at 67 k-points) on 16 vCPUs (AMD EPYC).", "Our DFT code, r²SCAN single point with band energies, 2 runs (20 atoms): 1.7 min (54 k-points, bands at 4 k-points) and 2.2 min (48 k-points, bands at 7 k-points) on 4 vCPUs (Intel Xeon).", "Our DFT code, HSE06 single point with band energies (20 atoms, 36 k-points, bands at 3 k-points): 5.1 min on 32 vCPUs (Intel Xeon).", "Our DFT code, r²SCAN DFPT Γ-point phonons, permittivity and Born charges with their ground state (20 atoms, 64 k-points, 240-point k-mesh for the field's response in a reduced basis): 1.9 h on 16 vCPUs (AMD EPYC).", "pydefect, finite-size charge corrections, 11 runs: 2 to 4 s each on 4 vCPUs, summing to 29 s.", "Its runs, timed or not, include those on the perfect crystal, and the semilocal search for the defect's structures."]}}